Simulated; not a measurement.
{"formula": "Rb5Zr4F21", "space_group": "P2_1", "property": "Bader charges", "method": {"name": "r²SCAN, with Bader's analysis of the density", "program": "our DFT code", "known_error": "In our tests on over 100 crystals, our DFT code's and VASP's mean charges of an element differed by 0.01 e in the median, and by about 0.3 e at most, in perchlorates, where our DFT code's match a calculation with all the electrons."}, "notes": ["A Bader charge is not an oxidation state: in a salt it's usually smaller, and in an alloy it also counts how the atoms share the space.", "Our own script averages the atoms' charges, and gives any maximum of the density on a bond between two like atoms of a non-metal or metalloid to those atoms.", "The remaining notes are on the crystal's structure and ground state.", "The gap of a halide in r²SCAN is typically 25 to 35% too narrow, by our tests."], "values": {"mean_charges_e": {"Rb": 0.93, "Zr": 2.87, "F": -0.77}, "mean_basin_volumes_Å3": {"Rb": 25.7, "Zr": 9.7, "F": 15.6}}, "structure": {"cell": {"a": 7.819, "b": 11.175, "c": 11.574, "beta": 98.42}, "sites": [["Rb", "2a", 0.0248, 0, 0.2431], ["Rb", "2a", 0.1616, 0.6639, 0.3984], ["Rb", "2a", 0.1905, 0.8468, 0.9542], ["Rb", "2a", 0.2817, 0.5093, 0.1099], ["Rb", "2a", 0.3171, 0.9622, 0.6106], ["Zr", "2a", 0.1707, 0.291, 0.4113], ["Zr", "2a", 0.213, 0.1857, 0.9095], ["Zr", "2a", 0.4669, 0.6466, 0.7754], ["Zr", "2a", 0.4974, 0.826, 0.268], ["F", "2a", -0.0051, 0.2805, 0.2705], ["F", "2a", 0.0111, 0.3769, 0.499], ["F", "2a", 0.063, 0.0809, 0.7929], ["F", "2a", 0.0406, 0.1172, 0.005], ["F", "2a", 0.1027, 0.1317, 0.4689], ["F", "2a", 0.1128, 0.3478, 0.9391], ["F", "2a", 0.2322, 0.264, 0.7431], ["F", "2a", 0.2559, 0.7788, 0.187], ["F", "2a", 0.2835, 0.4316, 0.3479], ["F", "2a", 0.2981, 0.6184, 0.8838], ["F", "2a", 0.3348, 0.6936, 0.6219], ["F", "2a", 0.3233, 0.179, 0.3195], ["F", "2a", 0.3386, 0.1992, 0.086], ["F", "2a", 0.344, 0.8916, 0.3787], ["F", "2a", 0.3437, 0.4822, 0.701], ["F", "2a", 0.3634, 0.3013, 0.5512], ["F", "2a", 0.381, 0.0526, 0.9104], ["F", "2a", 0.3861, 0.9898, 0.1741], ["F", "2a", 0.4327, 0.8218, 0.8], ["F", "2a", 0.4556, 0.2927, 0.905], ["F", "2a", 0.4809, 0.6514, 0.3031]], "relaxed_in": "r²SCAN", "starting_structure": "a measured one from the Crystallography Open Database"}, "ground_state": {"method": "r²SCAN", "program": "our DFT code", "energy_above_hull_meV_per_atom": 9, "magnetic_order": "none"}, "run_times": {"this_property": ["Our DFT code, r²SCAN single point with Bader charges (60 atoms, 40 k-points): 92 s on 16 vCPUs (Intel Xeon)."]}}